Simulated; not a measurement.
{"formula": "Cs2AgSbCl6", "space_group": "Fm-3m", "property": "relaxed structure and ground state", "method": {"name": "r²SCAN", "program": "VASP 6.6.1", "in_general": "The crystal is relaxed with density functional theory in VASP, a plane-wave PAW code, using r²SCAN, a meta-GGA functional, with spin. DFT starts from a learned potential's guess (PET-MAD or PET-OMat) where that lies near the starting structure, and from the starting structure too where the guess goes far. A few collinear magnetic orders are tried wherever a moment survives, and the relaxation keeps the starting symmetry unless such an order lowers it. All this is at 0 K, for perfectly ordered crystals, without zero-point energy, spin–orbit coupling, a Hubbard U or long-range dispersion forces. VASP gives the energies, forces and stresses, and our own optimiser moves the atoms and the cell, with the stress corrected for the finite cutoff."}, "values": {"volume_Å3_per_atom": 30.71, "density_g_per_cm3": 3.83, "formation_energy_eV_per_atom": -1.518, "cohesive_energy_eV_per_atom": 2.96, "band_gap_eV": 1.65, "least_direct_gap_eV": 2.68, "magnetic_order": "none"}, "structure": {"cell": {"a": 10.71}, "sites": [["Cs", "8c", 0.25, 0.25, 0.25], ["Ag", "4a", 0, 0, 0], ["Sb", "4b", 0.5, 0.5, 0.5], ["Cl", "24e", 0.2521, 0, 0]], "relaxed_in": "r²SCAN", "starting_structure": "a measured one from the Crystallography Open Database", "before_relaxation": {"space_group": "Fm-3m", "cell": {"a": 10.664}, "sites": [["Cs", "8c", 0.25, 0.25, 0.25], ["Ag", "4a", 0, 0, 0], ["Sb", "4b", 0.5, 0.5, 0.5], ["Cl", "24e", 0.2537, 0, 0]]}}, "measured": ["Measured at 213 K: a = 10.664 Å (Tran et al., Materials Horizons, 2017; COD 1546185). The relaxed volume is 1.3% larger. In the measured cell, the relaxed fractional coordinates put every atom within 0.02 Å of its measured place."], "notes_on_the_results": {"notes": ["Relaxed Cs₂AgSbCl₆: space group Fm-3m, 10 atoms in the primitive cell, 30.71 Å³ per atom, 3.83 g/cm³", "Neighbours: Cs has 12 Cl at 3.79 Å [CsCl₁₂ cuboctahedron]. Ag has 6 Cl at 2.70 Å [AgCl₆ octahedron]. Sb has 6 Cl at 2.65 Å [SbCl₆ octahedron]. Cl has 1 Sb at 2.65 Å, 1 Ag at 2.70 Å (Sb–Cl–Ag 180°) and 4 Cs at 3.79 Å.", "Formation energy: −1.518 eV per atom, from bcc Cs (space group Im-3m), fcc Ag (space group Fm-3m), rhombohedral Sb (space group R-3m) and Cl₂ molecules.", "Magnetism: no moments survive from a start with parallel spins.", "Band gap (r²SCAN): 1.65 eV, indirect, from X to L. The least direct gap is 2.68 eV, at a point near k = (0.78, 0.44, 0.22). Here k is in the reciprocal axes of the conventional cell."]}, "run_times": {"this_calculation": ["VASP, r²SCAN single point, 2 runs (10 atoms): 2.3 min (4×4×4 k-mesh) and 2.9 min (16 k-points, spin-polarised, light settings) on 4 vCPUs (AMD EPYC).", "The learned potential PET-OMat, finite-difference Hessian to precondition DFT's relaxation (10 atoms): 8 s on 4 vCPUs (Intel Xeon).", "VASP, r²SCAN relaxation (10 atoms, 16 k-points, 3 steps): 4.3 min on 4 vCPUs (AMD EPYC).", "VASP, r²SCAN single point with band energies (10 atoms, 3×3×3 k-mesh, bands at 34 k-points): 6.4 min on 4 vCPUs (AMD EPYC).", "Together these used 64 vCPU-minutes."]}}